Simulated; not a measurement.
{"property": "hyperfine couplings of a paramagnetic defect, as ESR and ENDOR would see them", "host": "bixbyite Y₂O₃", "formula": "Y2O3", "defect": "Mn on a site of Y", "symbol": "Mn_Y", "charge": 1, "spin_S": "3/2", "lies_on": "site 1 of Y's 2 kinds (6 O at a mean 2.28 Å in the crystal)", "method": "Every coupling is calculated by DFT, and not measured, in the plane-wave PAW program VASP 6.6.1 (a patched build), with the tensors as in Szász, Hornos, Marsman and Gali (Phys. Rev. B 88, 075202). Each is under its method's name: the screened hybrid HSE06; DD-PBE0, an unscreened hybrid with a share of 1/ε∞ = 0.267 of exact exchange (with ε∞ from r²SCAN in our DFT code); the meta-GGA r²SCAN; or the GGA PBEsol. With less exact exchange a trapped carrier tends to spread further. The cell has 160 sites, on r²SCAN's lattice from our DFT code, with the Γ point alone, a cutoff of 400 eV and the PAW files Mn_pv, O and Y_sv. The starting structure and the spin came from an earlier search over sites, shapes and spins, in r²SCAN and HSE06 in our DFT code. HSE06 relaxed it at that spin, aiming at forces under 0.05 eV/Å. Each method was then made self-consistent at that one structure and spin, from HSE06's orbitals. The contact term includes VASP's perturbative term for the core's polarisation at Mn and O, which VASP finds with a GGA's potential in every method. It leaves out the frozen core's polarisation at Y. No zero-field splitting is given, since this method can't give one for spins on heavier atoms or on separate anions. The calculation is scalar-relativistic, with no spin–orbit coupling, and so has no g shift and no orbital term. It has no vibrations either. Nuclear spins, moments and abundances are from EasySpin's table, after Stone (IAEA INDC(NDS)-0658 and 0650).", "lab_check": "For transition-metal guests' own nuclei, the method missed its check against 28 measured couplings: HSE06's median error in a coupling's size was 39%, with 8 within 30%. DD-PBE0's was 39%, r²SCAN's 51% and PBEsol's 48%. Even the 16 d³ and d⁵ ions of V to Fe, which have little orbital moment, were all too small in size in HSE06, by 30 to 57%. The 5 d⁷ and d⁸ ions of Co, Ni and Cu, whose orbital term is left out, were all too large, by 15 to 216%. For nuclei other than transition-metal guests' own, the method passed its check against 73 measured couplings of 45 centres: HSE06's median error in a coupling's size was 7%, with 65 within 30%. DD-PBE0's was 7%, r²SCAN's 10% and PBEsol's 19%. HSE06's median error in 16 measured quadrupole couplings' sizes was 8%, and 58 of 71 centres had the point group of their source's model. Signs weren't checked, and many of the measured values were read from abstracts or from others' tables. Another 8 measured centres have no finished calculation.", "known_error": "In tests in HSE06 on a few centres, the largest coupling of the atom with the most spin changed by up to 7% in a cell twice as large (5 centres, in SiC, AlN, Si₃N₄ and HfO₂), by up to 3% with a higher cutoff and finer grids (9 centres), and by under 1% when relaxed further (10). In the first two of those tests, weaker couplings changed by up to 11% and 6%. All of those were at the Γ point. For five more centres in smaller cells of InGaZnO₄, In₂O₃ and ZnO, three of them at a mean-value point, the higher cutoff and finer grids changed none by over 4%. In narrower gaps the spin reaches further, and the errors are larger: for Se⁺ in Si, in PBEsol, 512 sites on a mesh changed the nearest Si's coupling by about 20%, and a weaker one by over a factor of two. Each PAW file was tested on a few small radicals or free ions, against all-electron X2C in PySCF in the same functional, with the coupling's operator by our own code. Each isotope below has VASP's error in a for the worst test with s-like spin, and for the worst with pure p or d spin, whose a comes from polarisation alone, where there was such a test. Those errors are percentages of the all-electron HSE06 value, and a positive one lies on the side away from zero. With p or d spin, much of r²SCAN's and PBEsol's difference from HSE06 in a is this error in the core's treatment, so b and the atoms' spins compare the functionals more fairly. The field gradients weren't tested in that way. Quadrupole couplings of B, Zn, Ga, Ge and In may be somewhat off. Searching 47 defects again, with three times the random moves, found a state that was over 0.1 eV lower at 5 of their 154 stable charges (3%), all in oxides.", "definitions": "Couplings are for H = S·A·I, with the state's whole spin S, and include the sign of the isotope's magnetic moment. The isotropic part a is the contact term. The axial part b is half of the dipolar principal value of largest size, so an axial tensor has a + 2b along its axis and a − b across it. At g = 2, 28.0 MHz splits a line by 1 mT. Vzz is the electric field gradient's principal value of largest size, and η is |Vxx − Vyy|/|Vzz|. In the methods other than HSE06, b and Vzz are from the principal values whose axes lie nearest to HSE06's. An atom's spin is the net spin, in electrons, of all the space that is nearer to it than to any other atom, so a vacancy's is shared among its neighbours. The parts by angular momentum are those within its PAW sphere, which misses much of a diffuse orbital and can take in some of a neighbour's. Places are in Å from the defect's middle. They and the axes are in the Cartesian frame of the primitive cell below. A small v is a vacancy.", "notes": ["Spin lies in the d shell of Mn. Except in high-spin d⁵ and octahedral d³, the missing orbital term can change its couplings by up to a factor of three, or even their sign."], "structure_in_HSE06": {"in_words": "One Mn lies on a 6-fold site of Y, with 6 O at 1.99 to 2.00 Å.", "atoms_as_element_x_y_z_spin": ["Mn 0.00 0.00 0.00 3.19", "O 0.82 -1.30 1.27 -0.03", "O 1.30 1.27 0.82 -0.03", "O 1.26 -0.82 -1.31 -0.03", "O -1.31 -1.27 -0.82 -0.03", "O -1.27 0.82 1.31 -0.03", "O -0.83 1.31 -1.27 -0.03"]}, "spin_on_all_atoms_by_element": {"HSE06": {"Mn": 3.19, "O": -0.2, "Y": 0.01}, "DD-PBE0": {"Mn": 3.2, "O": -0.21, "Y": 0.01}, "r²SCAN": {"Mn": 3.02, "O": -0.04, "Y": 0.02}, "PBEsol": {"Mn": 2.87, "O": 0.1, "Y": 0.03}}, "isotopes": {"⁵⁵Mn": {"I": "5/2", "γ/2π_MHz/T": 10.529, "Q_barn": 0.33, "natural_abundance_percent": 100.0, "tests_on_radicals": {"with pure d spin": {"all_electron_a_in_HSE06_MHz": -291, "VASP's_error_percent": {"HSE06": -9, "r²SCAN": 13, "PBEsol": 0}}}}, "¹⁷O": {"I": "5/2", "γ/2π_MHz/T": -5.774, "Q_barn": -0.0256, "natural_abundance_percent": 0.038, "tests_on_radicals": {"with s-like spin": {"all_electron_a_in_HSE06_MHz": -275, "VASP's_error_percent": {"HSE06": 3, "r²SCAN": 15, "PBEsol": 6}}, "with pure p spin": {"all_electron_a_in_HSE06_MHz": -58.8, "VASP's_error_percent": {"HSE06": 5, "r²SCAN": 69, "PBEsol": 19}}, "VASP's_error_in_b_in_HSE06_percent": 2}}, "⁸⁹Y": {"I": "1/2", "γ/2π_MHz/T": -2.095, "natural_abundance_percent": 100.0, "tests_on_radicals": {"with pure d spin": "none", "with s-like spin": {"all_electron_a_in_HSE06_MHz": -782, "VASP's_error_percent": {"HSE06": 3, "r²SCAN": 4, "PBEsol": 3}}, "VASP's_error_in_b_in_HSE06_percent": 8}}}, "about_the_shells": "No symmetry was imposed on the runs. The approximate point group has those of the crystal's operations that keep the nearby atoms within 0.07 Å (0.2 Å in a flexible network, if its bonds match), and the main spins and their couplings within 15%, in HSE06 or on a mesh if one was run. Spins and tensors are averaged over it, since the supercell and its k-point often have less symmetry than the defect. Where they split like nuclei by more than that, the group found is too low. A shell is the nuclei of one element that lie about as far from the defect's middle and whose principal values match within about 5% of the largest, by symmetry or by chance. Its values are their mean, and its place, neighbours and axis are those of one of them. Only the defect's own atoms, those with the most spin and the most strongly coupled are given, and none that lies nearly as close to the defect's image in the next cell. The values are for one frozen structure, whose spin can be gathered on fewer atoms than ESR finds. A real centre that hops or tunnels between like distortions shows their average, and one on another of the host's sites may differ.", "approximate_point_group": "S6", "shells": [{"nucleus": "⁵⁵Mn", "count": 1, "role": "the defect's own and the one with the most spin in HSE06", "place_Å": "0.00 0.00 0.00", "neighbours": "6 O at 1.99 to 2.00 Å", "spin_on_each_atom": {"HSE06": 3.188, "DD-PBE0": 3.2, "r²SCAN": 3.016, "PBEsol": 2.872}, "spin_in_its_sphere_in_HSE06": {"s": 0.021, "p": 0.031, "d": 3.126}, "isotropic_a_MHz": {"HSE06": -123, "DD-PBE0": -124, "r²SCAN": -108, "PBEsol": -119}, "core's_part_of_a_in_HSE06_MHz": -276, "axial_b_MHz": {"HSE06": 6.92, "DD-PBE0": 6.9, "r²SCAN": 6.09, "PBEsol": 7.07}, "principal_values_in_HSE06_MHz": [-130, -130, -109], "axis_of_b_in_HSE06": "0.58 0.58 -0.58", "quadrupole_coupling_eQVzz/h_MHz": {"HSE06": 10.1, "DD-PBE0": 9.98, "r²SCAN": 11.8, "PBEsol": 7.97}, "η_in_HSE06": 0.0}, {"nucleus": "¹⁷O", "count": 6, "place_Å": "-0.83 1.31 -1.27", "from_the_nearest_atom_with_the_most_spin_Å": 2.0, "neighbours": "1 Mn at 2.00 Å and 3 Y at 2.34 to 2.36 Å", "spin_on_each_atom": {"HSE06": -0.033, "DD-PBE0": -0.035, "r²SCAN": -0.006, "PBEsol": 0.015}, "spin_in_its_sphere_in_HSE06": {"s": -0.001, "p": -0.036}, "isotropic_a_MHz": {"HSE06": 0.89, "DD-PBE0": 0.98, "r²SCAN": -0.67, "PBEsol": 0.25}, "core's_part_of_a_in_HSE06_MHz": -1.8, "axial_b_MHz": {"HSE06": 4.39, "DD-PBE0": 4.44, "r²SCAN": 3.47, "PBEsol": 3.23}, "principal_values_in_HSE06_MHz": [9.68, -3.71, -3.3], "axis_of_b_in_HSE06": "0.41 -0.64 0.65", "quadrupole_coupling_eQVzz/h_MHz": {"HSE06": -4.96, "DD-PBE0": -4.99, "r²SCAN": -4.69, "PBEsol": -4.29}, "η_in_HSE06": 0.17}, {"nucleus": "⁸⁹Y", "count": 6, "place_Å": "0.03 -2.61 -2.24", "from_the_nearest_atom_with_the_most_spin_Å": 3.44, "neighbours": "6 O at 2.24 to 2.37 Å", "spin_on_each_atom": {"HSE06": 0.002, "DD-PBE0": 0.002, "r²SCAN": 0.003, "PBEsol": 0.004}, "spin_in_its_sphere_in_HSE06": {"s": 0.001, "p": 0.002, "d": 0.002}, "isotropic_a_MHz": {"HSE06": -2.01, "DD-PBE0": -1.98, "r²SCAN": -2.25, "PBEsol": -2.67}, "axial_b_MHz": {"HSE06": -0.24, "DD-PBE0": -0.24, "r²SCAN": -0.26, "PBEsol": -0.31}, "principal_values_in_HSE06_MHz": [-2.49, -1.87, -1.66], "axis_of_b_in_HSE06": "-0.01 0.82 0.58"}], "agreement_between_methods": {"about": "Each is against HSE06. The overlap is 1 − Σ|s − s′|/Σ(|s| + |s′|) over all atoms, and is 1 where their spins are the same. The counts and the mean are over the shells above that have a principal value of 5 MHz or more in HSE06, and the mean is of the changes' sizes, in the principal value whose axis lies nearest to that of HSE06's largest. DD-PBE0 has nearly HSE06's share of exact exchange in this host, so their agreement is little test.", "DD-PBE0": {"overlap_of_the_atoms'_spins": 1.0, "shells_with_the_same_sign_of_a": "2 of 2", "same_strongest_shell": true, "mean_change_in_the_largest_principal_value_percent": 1}, "r²SCAN": {"overlap_of_the_atoms'_spins": 0.95, "shells_with_the_same_sign_of_a": "1 of 2", "same_strongest_shell": true, "mean_change_in_the_largest_principal_value_percent": 23}, "PBEsol": {"overlap_of_the_atoms'_spins": 0.9, "shells_with_the_same_sign_of_a": "2 of 2", "same_strongest_shell": true, "mean_change_in_the_largest_principal_value_percent": 17}}, "host_crystal": {"space_group": "Ia-3", "primitive_cell_Å": ["5.3045 5.3045 5.3045", "5.3045 -5.3045 -5.3045", "-5.3045 5.3045 -5.3045"], "supercell_matrix": [[-1, 1, 0], [0, -1, 1], [1, 2, 1]], "nearest_image_Å": 15}, "run_times": ["a rough start in PBEsol or PBEsol+U, an HSE06 relaxation, and the couplings in HSE06 and then in the three other methods, in VASP (160 atoms): 10,546 s on 32 vCPUs (Intel Xeon)."]}